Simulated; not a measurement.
{"film": "amorphous InGaZnO₄ (cooled at 3 K/ps)", "defect": "a proton", "series": "Protons in whole cells of amorphous In–Ga–Zn oxides, from film to film", "method": "Plane-wave PAW DFT in our DFT code, at the one k-point (¼, ¼, ¼) and at the film's own fixed lattice. r²SCAN found the structures, with the middle of a smooth cutoff at 330 eV in the searches and then at 540 eV. HSE06, DD-PBE0 and HISS are single points at those structures, at 510 eV. DD-PBE0 has 1/ε∞ = 0.275 of exact exchange, by the film's calculated ε∞, and HISS is a double range-separated hybrid. An even number of electrons was relaxed without spin, and then tested for a lower magnetic state in r²SCAN, but not in the hybrids. \"HSE06, relaxed\" has each structure converged again in HSE06. The search alone was at the k-point (½, ½, ½). A site is named by the metals about its O in the perfect film. The proton was relaxed from three starts on every O, and from more on the lower ones, with no anneal of the film. The hydride was relaxed in holes throughout the cell, and again about the lowest. A minimum or a hop wasn't kept if its atoms that move over 0.5 Å are 20 or more, and form a chain across the cell, and so join their own images. A glass can relax for good when it's disturbed. So at low or limiting minima the defect was undone and the film relaxed, and any gain of over 0.05 eV was added back there, and at each minimum that is nearer to that film than to the first. That test can miss a gain, so a low site may still owe some of its depth to one. It can also find a gain that a form hadn't taken, which puts that form too high. H⁻ was also searched at a few single sites of the same cell, at (¼, ¼, ¼) and with its hops. The lowest of those forms count too where, after tests for a chain and for a gain, they lie clearly under the others in r²SCAN or in a hybrid's single point. At −1, H was also searched throughout the cell as a hydroxyl beside two electrons that metals trap, mostly by drawing two metals together as the O between them made way. That search was at (¼, ¼, ¼), and passed over any form whose undoing left the glass itself lower. Each such form has its own correction for images. It had no hops, so how fast it arises is unknown. Hops between those minima were then tried in rounds, the likeliest to carry the flow first, by nudged elastic bands or from guessed saddles, and each saddle was converged and relaxed down both sides. It gets the lesser of their gains, and lies no lower than either. A converged elastic band also joins its own ends, at its top, and a low one that failed to was run longer, with twice the images. A band can step over a narrow saddle or a gain, or pass through a minimum or a hop that spans the cell, and so may join its ends too low. The search paired only minima whose O lie within 3.5 Å in the perfect film, and tried at most two hops between two O. But the film can shift two O together, so a last stage also allowed pairs whose O lie further apart, and any hop that was guessed to be low. It tried those that were likely to lower the way across, in up to six rounds. The long-range barrier is the top of the lowest way that was found from a site to its own periodic image, over the cell's lowest site, without the zero-point energy. The diffusivity D is that of one defect in equilibrium on the whole periodic network, as the mean of three axes. The search aims at the lowest way in any direction, so D is often that of one channel, which repeats from cell to cell. Rates are from harmonic transition-state theory with quantum modes and no thermal expansion, times Skodje and Truhlar's tunnelling factor for a parabolic barrier. A prefactor is one saddle's rate divided by exp(−barrier/kT), so it includes the zero-point energy, which the barrier leaves out. Every method's rate has r²SCAN's prefactor, in which any other mode within 15 cm⁻¹ of zero counts as 15. The modes are the whole cell's, at the search's settings. A site's share of the time includes its vibrations' free energy, and a rate from the lowest site counts only for that site's share. Only the sites and saddles that matter most were converged at 540 eV, and have their own hybrids and modes. The rest keep the search's energies, moved as those moved on average, though a hybrid can reorder them by a few tenths of an eV. A linear fit of ours, of the hybrids' energies to interatomic distances, then picked any further minima of charge +1 that a hybrid might put under the lowest, and up to three of those were converged too. One was passed over if it lay in another relaxed film, or if its own or a neighbour's undoing showed a gain in r²SCAN, or by that fit one of over half its depth in a hybrid. No value is the fit's. It also picked saddles to converge, where their assumed heights made a hybrid's way across seem too low or too high. A step's free energy is never taken as lower than that of either end. Where unconverged minima more than halved D in that way, the weightiest were converged too. A missed hop would make D too low, and a missed deeper site too high. A real film also has rarer and deeper sites than one cell, and other defects that trap, so fewer defects should move more slowly there. A formation energy has the Fermi level at the same method's conduction edge, with the atoms at rest, counts O from ½O₂ and H from ½H₂, and has Kumagai and Oba's correction for a charge's images, as the mean over the cell's converged structures at that charge. The level is the Fermi level at which the lowest forms that were found at the two charges tie, wherever they lie in the cell. It's counted from that edge, so one in the gap is negative. D at the edge is for the Fermi level at the conduction edge, if the proton freely becomes the cell's lowest hydride or, where that was searched, its lowest hydroxyl beside two trapped electrons, which are assumed not to move. It counts H's own three modes in each. A hydride can in fact hop, which may raise it by several decades where the (+1/−1) level is in the gap, while a lower form at −1 would lower it. In, Ga and Zn count as bonded to O within 2.65, 2.35 and 2.5 Å, and to H within 2.45, 2.2 and 2.25. A bond to O is broken or made if it passes that by 0.15 Å on both sides. Each quantity is over those cells that have it. Without the gains that were added back, r²SCAN's mean barrier in the search would be 1.27 eV and not 1.21.", "film's_making": "The film is modelled by 8 cubic, periodic and stoichiometric cells of 168 atoms, with no surface and no hydrogen of their own. A learned potential cooled each from a melt, at 3 K/ps from 1,900 to 700 K, at no pressure. r²SCAN relaxed the cells to zero pressure, though a cube keeps a shear stress of about 1 GPa, and aged them: it put a vacancy (neutral, and +2) or a proton at each O, or a hydride beside each metal atom, relaxed, undid that and relaxed again, and kept any form that was over 0.04 eV lower with no O–O or metal–metal bond. A wider search can still find lower ones. A sputtered or ALD film isn't made so, and its structure may differ.", "known_errors": {"sites": "In six cells of different compositions, r²SCAN's search for the proton went on with more starts at every O and about 70% more hops, which lowered the lowest site in one, by 0.06 eV. An anneal by a learned potential, of 32 ps at up to 900 K, then led to a deeper site in two, by 0.12 and 0.18 eV (9 and 15% of the long-range barrier), or in all six, by up to 0.5, if changes that span the cell count. None of those cells was of lowered density. Some of a site's depth in a hybrid may be a gain of the film's that r²SCAN lacks. The remaining tests were of defects at single sites in such films. Forms in five compositions were relaxed again in cells eight times as large, in r²SCAN at the lower cutoff and with no new search. Some bare vacancies then gave their electrons to the band, and fell by 0.4 to 1.5 eV (30% of r²SCAN's gap or more), so the small cell can hold forms that a film wouldn't. They were all three neutral ones whose filled level lay within 0.3 eV of the conduction edge, three of 13 from there to 0.7, and seven of nine at +1 within 0.6, but none of 13 deeper forms. With electrons kept at the defect, 39 levels moved by 0.05 eV (root mean square; 4% of that gap), and 81 formation energies by 0.06, but 20 others, in which more than five atoms move over 0.5 Å, by 0.18 (15%). At the same structures, 16 r²SCAN levels differed in VASP by 0.04 eV, and 40 formation energies by 0.07 (root mean squares; 3 and 5% of the gap). From each method's conduction edge, 29 levels lay on average 0.57 eV higher in r²SCAN than in the RPA with G₀W₀'s edge, and 0.40 higher in HSE06 (19 and 14% of G₀W₀'s gap). DD-PBE0's and HISS's differed from the RPA's by 2 and 5% of it (root mean squares), though their gaps are 17% wider. Those tests were made before the hydroxyl was searched at −1. With about twice the starts its energy stayed within 0.05 eV at 17 of 24 sites, fell at six, by up to 0.3 eV (about 25% of r²SCAN's gap), and rose at one, by 0.4. A site then also starts from the whole cell's other minima, which lowered about one in eight, by a median of 0.3 eV and up to 1.2. Others may be missed by as much. In cells eight times as large, 20 forms with two electrons trapped beside one H were relaxed again too. Five of the nine whose filled level lay over r²SCAN's conduction edge or within 0.3 eV of it gave them to the band, but none of 11 deeper ones. With their electrons kept, their levels moved by 0.05 eV (root mean square; 3% of r²SCAN's gap). With the hydroxyl, 13 r²SCAN levels differed in VASP by 0.02 eV (2% of the gap), and 11 lay on average 0.57 eV over the RPA's, HSE06's 0.36 over, DD-PBE0's 0.04 under and HISS's 0.06 over (19, 12, 1 and 2% of G₀W₀'s gap). The correction for images puts its whole charge at the H, which by a model of two point charges lowers its level by about 0.02 eV.", "diffusion": "In six cells of different compositions, r²SCAN's search went on with more starts at every O and about 70% more hops, but within its limits on which minima it pairs. That moved the barrier by at most 0.04 eV (3%), and D at 300 °C by at most 0.4 of a decade. An anneal by a learned potential, of 32 ps at up to 900 K, then led to a deeper site in two, by 0.12 and 0.18 eV (9 and 15% of the barrier, and about a decade in D), or in all six, by up to 0.5, if changes that span the cell count. In 14 cells the lowest site and the two weightiest saddles were converged again in a cell eight times as large, in r²SCAN at the lower cutoff and with no new search. The heights of 27 saddles moved by 0.12 eV (root mean square; 9% of the mean barrier), and by up to 0.3, while 1 didn't converge. None of those cells was of lowered density. Some of a site's depth in a hybrid may be a gain of the film's that r²SCAN lacks. The remaining tests were of single hops in such films. At the full cutoff and with opposite finite differences, 12 hops' r²SCAN prefactors moved by 0.08 of a decade (root mean square; 20%), but the harmonic approximation itself wasn't tested. At the same structures, 31 r²SCAN barriers differed in VASP by 0.05 eV (root mean square; 6%). Against the RPA at the same structures, 36 barriers of defects with H were on average 12% lower in r²SCAN, and 7 to 8% in HSE06 and DD-PBE0, while HISS's scattered by 12%. For 24 of bare vacancies, the root mean square difference was 5% in HSE06 and DD-PBE0, 10% in r²SCAN and 14% in HISS."}, "lab_check": {"sites": "We found no measured thermodynamic level or formation energy of this defect in an amorphous film, so those and their trends with composition are unchecked. r²SCAN and HSE06 make H a shallow donor in crystalline ZnO, In₂O₃ and β-Ga₂O₃, as H or muonium is observed to be, while DD-PBE0 and HISS put its (+1/−1) level 0.3 eV under β-Ga₂O₃'s conduction edge. In dense amorphous InGaZnO₄ each method makes the lowest H⁺ stabler than the lowest H⁻ up to the conduction edge, in all eight cells, and in HSE06 no neutral atom was stable at any of 58 sites, as measured carriers and muons imply. A hydroxyl beside two trapped electrons, which was searched after that check, is stabler than the cell's lowest H⁺ at the edge in one of them in DD-PBE0 and HISS, and in none in r²SCAN or HSE06. With no bar set, H⁻'s filled level there (at the 50 or so sites where it stood out from the valence band) was on average 27% shallower in HSE06 than a measured state that grows with H but may be OH's, and 3 to 6% deeper in HISS and DD-PBE0. Five of hydrogen's harmonic wavenumbers in crystalline ZnO and In₂O₃ were 5.3% from measured ones in r²SCAN (root mean square, with the stretches' anharmonicity taken out), which just misses our bar of 5%. HSE06's gap of amorphous InGaZnO₄ is 21% under measured ones, and DD-PBE0's and HISS's are 8 to 9% over.", "diffusion": "For H⁺ in crystalline In₂O₃, HSE06's diffusivity at 450 °C was 6 times the measured one, within our bar of 30 times, but its activation energy was 44% (0.21 eV) too high, which misses our bar of 25%. In amorphous InGaZnO₄, HSE06's diffusivity (a geometric mean of eight cells) was off from four measured ones by a factor of 12 (from the logarithms' root mean square), within the bar of 30, being about 12 times too low at 100 °C and 19 times too high at 400. Its activation energy was 54% (0.44 eV) over the slope through those four, which misses the bar of 25%, and the other methods' were 46 to 68% over. The search was widened after the first comparison, in which HSE06 had a factor of 14 and 61%. The four are from one study, by way of a later paper's figure, of films rich in H whose ratio we took to be 1:1:1, and don't lie on one line: deuterium's slope up to 200 °C is 0.89 eV, and H's from 300 °C is 1.29. In crystalline ZnO, where we set no bar as measured slopes disagree, HSE06's diffusivity at 300 °C was about 85 times two measured ones, which traps may lower. Models of films' anneals and transistors' drift that were built on like calculations have missed their tests against measurements."}, "density_g/cm³": 5.88, "cells": 8, "the level (+1/−1) between a cell's lowest forms, with H⁻ alone at −1, from the conduction edge, in eV": {"cells": 8}, "the level (+1/−1) between a cell's lowest forms, with the lower of H⁻ and a hydroxyl beside two trapped electrons, from the conduction edge, in eV": {"cells": 8, "note": "In 3 of those cells it rests on a trap that is shallow in r²SCAN, and half or more of such forms ionised in a larger cell."}, "a cell's lowest formation energy at charge +1, with the Fermi level at the conduction edge, in eV": {"cells": 8}, "a cell's lowest formation energy at charge −1 as H⁻, with the Fermi level at the conduction edge, in eV": {"cells": 8}, "the long-range barrier at charge +1, in eV": {"cells": 8}, "D's activation energy from 100 to 400 °C, in eV": {"cells": 8}, "the formation energy at charge +1 at the top of the lowest way of hops across a cell, with the Fermi level at the conduction edge, in eV": {"cells": 8}, "log10 of D, in cm²/s, at 100 °C": {"cells": 8}, "log10 of D, in cm²/s, at 200 °C": {"cells": 8}, "log10 of D, in cm²/s, at 300 °C": {"cells": 8}, "log10 of D, in cm²/s, at 400 °C": {"cells": 8}, "log10 of D at the edge, in cm²/s, at 100 °C": {"cells": 8}, "log10 of D at the edge, in cm²/s, at 200 °C": {"cells": 8}, "log10 of D at the edge, in cm²/s, at 300 °C": {"cells": 8}, "log10 of D at the edge, in cm²/s, at 400 °C": {"cells": 8}}